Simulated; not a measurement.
{"formula": "KCOF3", "space_group": "P2_1/c", "property": "relaxed structure and formation energy", "method": {"name": "r²SCAN", "program": "dft", "known_error": "On oxides and halides in our tests, it missed measured formation enthalpies by 0.07 eV per atom and volumes by 1% on average. Its competing phases and elements may have used any of our builds. Put on one zero, their energies agreed within 0.13 meV per atom in nine of ten, but about one magnetic run in fifty ended in another state."}, "notes": ["The hull is built from a list of measured and predicted phases of these elements, in the same method. Most of those were relaxed by a learned potential and then loosely by DFT, which in a few left the potential's cell as it was.", "A label such as F1 counts that element's sites, in the structure's order.", "The formation energy is relative to bcc K, graphite, O₂ molecules and F₂ molecules.", "Our list of phases has no other structure of this formula, so none was compared.", "The gap of a halide in r²SCAN is typically 25 to 35% too narrow, by our tests."], "structure": {"cell": {"a": 5.53, "b": 7.068, "c": 8.42, "beta": 91.02}, "sites": [["K", "4e", 0.228, 0.1548, 0.1738], ["C", "4e", 0.2379, 0.6979, 0.0765], ["O", "4e", 0.0558, 0.705, 0.5892], ["F", "4e", 0.277, 0.5586, 0.1948], ["F", "4e", 0.2629, 0.5955, 0.9358], ["F", "4e", 0.463, 0.7005, 0.5848]], "relaxed_in": "r²SCAN", "before_relaxation": {"source": "a calculated one from the Materials Project", "space_group": "P2_1/c", "cell": {"a": 5.602, "b": 7.396, "c": 8.671, "beta": 90.14}, "sites": [["K", "4e", 0.2456, 0.1579, 0.179], ["C", "4e", 0.2267, 0.7029, 0.0665], ["O", "4e", 0.0496, 0.7009, 0.5821], ["F", "4e", 0.2577, 0.5584, 0.1755], ["F", "4e", 0.2582, 0.6133, 0.9228], ["F", "4e", 0.4587, 0.7037, 0.582]]}}, "values": {"formation_energy_eV_per_atom": -2.146, "energy_above_hull_meV_per_atom": 7, "cohesive_energy_eV_per_atom": 4.47, "band_gap_eV": 7.46, "gap_is_direct": true, "least_direct_gap_eV": 7.46, "density_g_per_cm3": 2.51, "volume_Å3_per_atom": 13.71, "magnetic_order": "none", "dimensions_of_bonding": 3, "is_polar": false, "nearest_neighbours_Å": {"C–O": 1.22, "C–F": 1.4, "K–O": 2.71}, "neighbours": {"K": "3 O (1 at 2.71, 1 at 2.75 and 1 at 2.80 Å) and 7 F at 2.81 to 3.10 Å [1 more F at 3.35 Å]", "C": "1 O at 1.22 Å and 3 F (1 at 1.40, 1 at 1.41 and 1 at 1.44 Å)", "O": "1 C at 1.22 Å and 3 K (1 at 2.71, 1 at 2.75 and 1 at 2.80 Å)", "F1": "1 C at 1.41 Å and 3 K (1 at 2.87, 1 at 3.01 and 1 at 3.10 Å)", "F2": "1 C at 1.40 Å and 1 K at 2.83 Å", "F3": "1 C at 1.44 Å and 3 K (1 at 2.81, 1 at 2.82 and 1 at 2.93 Å)"}, "shortest_distances_of_other_pairs_Å": {"K–C": 3.33}, "lowest_mixture_of_other_formulas": [{"formula": "CF4", "space_group": "C2/c", "share_of_atoms": 0.417, "formation_energy_eV_per_atom": -2.006, "structure_is_from": "the Materials Project"}, {"formula": "KF", "space_group": "Fm-3m", "share_of_atoms": 0.333, "formation_energy_eV_per_atom": -2.929, "structure_is_from": "the Materials Project"}, {"formula": "CO2", "space_group": "Pa-3", "share_of_atoms": 0.25, "formation_energy_eV_per_atom": -1.365, "structure_is_from": "the Materials Project"}], "energy_above_that_mixture_meV_per_atom": 7}, "notes_on_the_results": {"notes": ["DFT reaches this structure both by itself and after a learned potential has taken the relaxation's first steps. No distortion of lower symmetry was looked for, except any that an order of spins or orbitals brings, so the crystal may be unstable against one.", "No moments survive from a start with parallel spins.", "The band gap is direct, at Γ. The valence bands are as high at the zone-boundary point k = (0, 0.5, 0.5), to within 0.01 eV. Here k is in the reciprocal axes of the conventional cell."]}, "run_times": {"relaxation_and_ground_state": ["The learned potential PET-MAD, first guess at the structure, which DFT may not use (24 atoms): 19 s on 4 vCPUs (AMD EPYC).", "r²SCAN single point, 2 runs (24 atoms): 5 s (36 k-points, spin-polarised) and 8 s (120 k-points) on 16 vCPUs.", "r²SCAN single point (24 atoms, 24 k-points, spin-polarised): 24 s on 4 vCPUs (Intel Xeon).", "r²SCAN relaxation, 2 runs (24 atoms, 6 steps): 11 s (24 k-points) and 14 s (36 k-points) on 16 vCPUs (Intel Xeon).", "r²SCAN single point with band energies, 2 runs (24 atoms, 36 k-points): 6 s (bands at 25 k-points) and 16 s (bands at 94 k-points) on 16 vCPUs (Intel Xeon).", "Together these used 19 vCPU-minutes."]}}